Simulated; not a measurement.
{"formula": "Ba5Sb2O2", "space_group": "P4/mmm", "property": "phonon spectrum", "method": {"name": "harmonic phonons by finite displacements in r²SCAN+rVV10", "program": "The DFT code for the forces and phonopy 4.13 for the interpolation, with our own scripts for the force constants and sums", "known_error": "In our tests of r²SCAN on insulators without moments, the highest optical frequency at Γ, without any longitudinal shift, was typically 1.3% from the measured one (91 crystals) and the entropy at 298 K 1.2% (62), with nine in ten within about 6 and 4%, but one soft polar mode was 30% too low."}, "notes": ["The force constants are from frozen waves at 6 distinct wavevectors, on a superlattice that is at least 10 Å across.", "The LO–TO splitting is from Born charges and ε∞ found by perturbation theory with r²SCAN.", "The sums over the modes are given whether or not the crystal survives to each temperature, and leave out anharmonicity and thermal expansion.", "An instability between the calculated wavevectors could be missed, as could a weak one to a uniform strain.", "The Debye temperature is that of a Debye spectrum with the same mean frequency, and can lie far from the usual one, which rests on the sound waves.", "The dispersion's lines are in the reciprocal axes of the conventional cell, and run from Γ up to the wave that doubles the primitive cell. A point with * is interpolated, which is least sure for the lowest branches, and can make a real mode imaginary. At ζ = 0 the longitudinal modes have their shift for that direction.", "The values leave out spin–orbit coupling.", "The remaining notes are on the crystal's structure and ground state.", "Without spin–orbit coupling, a narrow gap in r²SCAN+rVV10 of a compound of Sb, Te, Hg or Tl can be too wide as well as too narrow.", "With spin–orbit coupling a gap in r²SCAN+rVV10 is usually too narrow, so it needn't be nearer the real one than the gap without."], "structure": {"cell": {"a": 5.334, "c": 10.475}, "sites": [["Ba", "1a", 0, 0, 0], ["Ba", "4i", 0, 0.5, 0.2817], ["Sb", "1c", 0.5, 0.5, 0], ["Sb", "1d", 0.5, 0.5, 0.5], ["O", "2g", 0, 0, 0.2432]], "relaxed_in": "r²SCAN+rVV10", "starting_structure": "a calculated one from the Alexandria database"}, "values": {"has_imaginary_modes": false, "highest_frequency_cm-1": 359, "optical_frequencies_at_gamma_cm-1": [45, 45, 46, 49, 49, 64, 65, 72, 72, 91, 91, 100, 104, 104, 112, 114, 114, 134, 134, 138, 148, 148, 276, 359], "frequencies_at_zone_boundary_cm-1": {"R": [25, 41, 50, 56, 60, 61, 69, 71, 80, 83, 83, 84, 88, 90, 94, 100, 104, 106, 114, 122, 135, 152, 163, 268, 292, 298, 334], "Z": [26, 26, 27, 27, 47, 53, 56, 56, 59, 63, 73, 73, 88, 88, 88, 107, 107, 112, 112, 134, 134, 134, 146, 148, 148, 314, 357], "M": [28, 31, 35, 35, 50, 53, 60, 63, 63, 74, 74, 82, 82, 83, 93, 106, 106, 123, 131, 148, 148, 256, 286, 286, 298, 298, 336], "A": [28, 31, 32, 32, 50, 53, 59, 59, 60, 79, 79, 85, 85, 86, 96, 104, 104, 118, 133, 143, 149, 262, 289, 289, 294, 294, 334], "X": [44, 46, 49, 50, 56, 58, 60, 72, 81, 82, 82, 84, 88, 89, 93, 99, 106, 106, 121, 122, 134, 153, 162, 266, 284, 314, 334]}, "dispersion_cm-1": {"(ζ, 0, 0)": {"ζ = 0": [0, 0, 0, 45, 46, 46, 49, 49, 64, 65, 72, 84, 91, 92, 100, 104, 104, 113, 114, 115, 134, 138, 148, 148, 234, 276, 359], "ζ = 1/4*": [27, 34, 42, 50, 51, 55, 58, 61, 65, 69, 72, 87, 90, 98, 98, 100, 110, 110, 116, 116, 134, 143, 155, 228, 271, 275, 347], "ζ = 1/2": [44, 46, 49, 50, 56, 58, 60, 72, 81, 82, 82, 84, 88, 89, 93, 99, 106, 106, 121, 122, 134, 153, 162, 266, 284, 314, 334]}, "(ζ, ζ, 0)": {"ζ = 0": [0, 0, 0, 45, 46, 46, 49, 49, 64, 65, 72, 84, 91, 92, 100, 104, 104, 113, 114, 115, 134, 138, 148, 148, 234, 276, 359], "ζ = 1/4*": [21, 38, 48, 48, 51, 55, 59, 63, 72, 75, 80, 81, 81, 90, 96, 103, 104, 117, 120, 125, 137, 225, 230, 238, 264, 266, 341], "ζ = 1/2": [28, 31, 35, 35, 50, 53, 60, 63, 63, 74, 74, 82, 82, 83, 93, 106, 106, 123, 131, 148, 148, 256, 286, 286, 298, 298, 336]}, "(0, 0, ζ)": {"ζ = 0": [0, 0, 0, 45, 45, 46, 49, 49, 64, 72, 72, 83, 91, 91, 100, 104, 104, 114, 114, 116, 134, 134, 148, 148, 150, 308, 359], "ζ = 1/4*": [14, 14, 29, 38, 38, 47, 54, 54, 64, 72, 72, 78, 89, 89, 91, 106, 106, 113, 113, 126, 134, 134, 148, 148, 149, 311, 358], "ζ = 1/2": [26, 26, 27, 27, 47, 53, 56, 56, 59, 63, 73, 73, 88, 88, 88, 107, 107, 112, 112, 134, 134, 134, 146, 148, 148, 314, 357]}}, "density_of_states": {"bin_width_cm-1": 20, "percent_of_modes": [0, 7, 17, 16, 15, 13, 8, 3, 2, 1, 1, 1, 2, 4, 4, 1, 2, 1]}, "mean_frequency_cm-1": 119, "mean_frequency_by_element_cm-1": {"Ba": 80, "Sb": 83, "O": 250}, "debye_temperature_of_the_mean_frequency_K": 228, "widest_gap_cm-1": 20, "branch_groups": [{"branches": 26, "range_cm-1": [0, 314], "kinetic_energy_percent": {"Ba": 58, "Sb": 23, "O": 19}}, {"branches": 1, "range_cm-1": [334, 359], "kinetic_energy_percent": {"O": 99}}], "zero_point_energy_meV_per_atom": 22.1, "vibrational_free_energy_meV_per_atom": {"50 K": 20, "100 K": 13, "200 K": -17, "298 K": -58, "600 K": -228, "1000 K": -512}, "vibrational_entropy_J_per_K_mol_atoms": {"50 K": 9.1, "100 K": 20.5, "200 K": 35.3, "298 K": 44.7, "600 K": 61.8, "1000 K": 74.5}, "isochoric_heat_capacity_J_per_K_mol_atoms": {"50 K": 13.1, "100 K": 19.3, "200 K": 23.0, "298 K": 24.0, "600 K": 24.7, "1000 K": 24.9}, "isochoric_specific_heat_at_298_K_J_per_g_K": 0.224, "mean_on_site_force_constant_N_per_m": {"Ba": 63, "Sb": 56, "O": 63}, "rms_displacement_along_one_axis_at_298_K_Å": {"Ba": 0.131, "Sb": 0.118, "O": 0.116}, "rms_displacement_along_one_axis_at_0_K_Å": {"Ba": 0.044, "Sb": 0.044, "O": 0.069}, "rms_displacement_by_axis_at_298_K_Å": {"Ba": {"c": 0.136, "perpendicular to c": 0.128}, "Sb": {"c": 0.117, "perpendicular to c": 0.118}, "O": {"c": 0.105, "perpendicular to c": 0.121}}}, "ground_state": {"method": "r²SCAN+rVV10", "program": "dft", "energy_above_hull_meV_per_atom": 42, "magnetic_order": "none"}, "notes_on_the_results": {"notes": ["The optical frequencies at Γ are without the shift of the longitudinal modes, which takes none above the highest.", "The zone's boundary is listed only where a wave doubles the cell. The softest mode there has 93% of its kinetic energy on Ba. Ba moves furthest."]}, "run_times": {"this_property": ["r²SCAN+rVV10 single point (9 atoms, 256 k-points): 24 s on 4 vCPUs (AMD EPYC).", "r²SCAN+rVV10 single point, 30 runs: from 18 s (9 atoms, 256 k-points) to 46 s (18 atoms, 128 k-points) on 16 vCPUs (AMD EPYC), summing to 17 min.", "r²SCAN DFPT permittivity and Born charges with their ground state (9 atoms, 128 k-points, further k-points of its own for the field's response): 2.2 min on 4 vCPUs (Intel Xeon 6975P-C).", "phonopy, phonon spectrum and thermal properties from given force constants (9 atoms): 2 s on 4 vCPUs (AMD EPYC).", "phonopy, phonon density of states from given force constants (9 atoms): 2 s on 4 vCPUs (AMD EPYC).", "phonopy, phonon dispersion from given force constants (9 atoms): 1 s on 4 vCPUs (AMD EPYC).", "Together these used 4.6 vCPU-hours."]}}